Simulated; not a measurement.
{"formula": "Li2Ti2Ir2GaSi", "space_group": "P-4m2", "property": "optical response and colour of a metal", "method": {"name": "r²SCAN", "program": "dft", "known_error": "In our tests on 21 metals, its reflectance near 633 nm missed the measured one by 4 percentage points in the median, but by 19 to 28 in copper, TiN and AuAl₂, and in an earlier test by 38 in VN."}, "notes": ["The spectrum is that of independent particles, without local fields or spin–orbit coupling. The free electrons' damping isn't calculated, but taken as 0.1 eV. The transitions between bands are smeared by 0.1 eV, and their lifetimes, which would smooth peaks and dips, are left out.", "A reflectance is a flat surface's at normal incidence, and the colour is that of its mirror reflection in daylight. They and ε are means over polarisations. The film is free-standing and has that mean ε, and the sunlight is AM1.5G. The sphere is far smaller than the wavelength, and a value for a range is a mean over photon energy.", "These are the figures of the magnetic order that is given, and can change much with that order. The plasma energy and colour can be far off if the moments are false.", "The lowest plasmon is taken as the first energy at which ε₁ rises through zero with an ε₂ under 2, or under 5 if that zero is sharp. The strongest peak of energy loss can lie far higher."], "caution": "The crystal's structure or ground state is in some doubt; see the notes after the results.", "values": {"unscreened_plasma_energy_of_free_electrons_eV": 2.68, "polarisation_of_plasmon_and_onset": "none, as they are those of the mean ε", "lowest_plasmon_eV": 0.78, "interband_onset_eV": null, "width_of_clear_window_above_plasmon_eV": 0.0, "reflectance_percent": {"450 nm": 57, "550 nm": 53, "633 nm": 48, "650 nm": 47}, "permittivity_at_633_nm": {"ε1": 27, "ε2": 12}, "interband_ε2": {"0.5 eV": 7.6, "0.75 eV": 2.3, "1 eV": 1.0, "1.25 eV": 0.69, "1.5 eV": 0.73, "2 eV": 13, "3 eV": 15, "5 eV": 19}, "colour_CIELAB": {"L*": 78, "a*": -2, "b*": -4, "C*": 4}, "sunlight_absorbed_by_an_opaque_piece_percent": 56, "daylight_through_a_10_nm_film_percent": 16, "width_of_hyperbolic_range_eV": 0.0, "absorption_of_a_small_sphere_in_water_um2_per_um3": {"400 to 700 nm": 8.2, "700 to 1350 nm": 0.77}, "mean_interband_ε2_from_800_to_2500_nm": 1.8}, "structure": {"cell": {"a": 4.246, "c": 6.024}, "sites": [["Li", "2g", 0, 0.5, 0.2522], ["Ti", "1a", 0, 0, 0], ["Ti", "1c", 0.5, 0.5, 0.5], ["Ir", "2g", 0, 0.5, 0.7405], ["Ga", "1b", 0.5, 0.5, 0], ["Si", "1d", 0, 0, 0.5]], "relaxed_in": "r²SCAN", "starting_structure": "a calculated one from the Open Quantum Materials Database"}, "ground_state": {"method": "r²SCAN", "program": "dft", "energy_above_hull_meV_per_atom": 0, "magnetic_order": "ferromagnetic", "kind_of_order_is_decided_in_this_method": false}, "notes_on_the_results": {"notes": ["With the transitions between bands, the lowest plasmon lies at 0.78 eV, where the mean ε₁ rises through zero and ε₂, with the free electrons' part, is 3.6. With such a loss a zero counts only if its width is under a fifth of its energy, and this one's width is 0.15 eV, which depends on the assumed damping. By axis, the lowest plasmons are: 0.78 eV across c and 0.76 eV along c.", "Up to 8 eV, the mean ε₂ of the transitions between bands has local peaks of 28 at 2.6 eV, 21 at 4.2 eV and 10 at 6.3 eV. It is already over 1 at 0.3 eV, the lowest energy that is looked at, so no onset is given. But it falls under 1 higher up. Counting only energies below 5 eV, it stays there longest from 1.01 eV, and that stretch ends at 1.54 eV. It is over 1 at the plasmon, so no clear window, in which it would stay under 1, opens there.", "Between 0.5 and 5 eV, a small sphere of it in water absorbs with its most prominent peak at 3.12 eV, where its cross-section for each volume is 28 μm² per μm³ and ε is 0.15 + 10i for the polarisation that absorbs most. The sphere's plasmon needs ε₁ near −3.5 and a small ε₂.", "From 4.67 eV to 4.78 eV, ε₁ is negative for one polarisation and positive for another. But to count as hyperbolic it has to be larger in size than ε₂ in both, and no such range is 0.05 eV wide. Within that stretch it comes nearest at 4.73 eV, where ε is −0.74 + 20i across c and 0.80 + 20i along c.", "The remaining notes are on the crystal's structure and ground state.", "The magnetic order is undecided, since the lowest states are too close to rank with confidence. DFT often gives a metal weak moments that the real one lacks, so this one's may not be real.", "The moments vanish in a run with spin–orbit coupling, so the magnetic order that is given may exist only without it."]}, "run_times": {"this_property": ["r²SCAN single point with independent-particle optics (8 atoms, 768 k-points, 384-point k-mesh for the optics, 96 bands, k·p interpolation between the k-points, spin-polarised): 94 s on 4 vCPUs (Intel Xeon)."]}}